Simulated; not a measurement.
{"series": "Guests put into the same voids of amorphous MoN, in which only the guest changes", "guest": "Be", "host": "amorphous MoN", "what": "One extra Be atom, put in turn into each cell's roomiest void and the roomiest that lies 4.5 Å or more from that, and the lowest way that was found out of the place in which it comes to rest. That can be the site of a host atom, which it has pushed away. These are single hops, often uphill or with neighbours moving too, and not a path across the film.", "method": "Plane-wave PAW DFT in our DFT code, in neutral cells at the host's own lattice, with a Gaussian smearing of 0.1 eV and no vibrational terms. r²SCAN relaxed the atoms to about 0.025 eV/Å, and ran climbing-image elastic bands to 0.06, at the one k-point (¼, ¼, ¼) and without the program's default test that a top has only one unstable direction. Its energies are single points with a search for lower electronic states, on a shifted 2×2×2 mesh, with a smooth cutoff centred on 510 eV, and are extrapolated to no smearing. PBEsol and RPBE have the same structures, scaled to the host's volume in that functional, with no relaxation or search of their own, so a very low barrier can come out negative. They start from r²SCAN's state, or for a foreign guest from V to Ni afresh, with a moment on it.", "search": "The learned potential PET-MAD-S 1.6 let the guest fall, up to six times, to any lower state that it found within 2 Å or behind a barrier under 0.3 eV. It then pulled it in up to 16 directions until it rested in a well 2 Å or more away, and relaxed up to six of those paths. r²SCAN ran up to four of the lowest. From r²SCAN's start, another learned potential then made bands to up to 32 points around the guest, and r²SCAN ran up to three of the lowest. Where r²SCAN met a lower start, both searches proposed again from there, for up to six rounds in all. r²SCAN's lowest band from the last start that moves the guest 1.8 Å or more is given, with any that ends in a well preferred.", "definitions": "The solution energy is the cell's with the guest, less the host's and that of an atom of the guest's element. Where the host relaxed to a lower state once the guest was taken out, that state is the reference (host_settled_by_eV). The barrier is the path's top over its start, and the top over the element is the sum of those two. Any settling of the glass along the path counts in its top and end. Where the guest's resting place includes the chief moves of a still lower state, which the same cell reached once a guest was taken out in another run, that one is the reference (host_settled_in_another_run_by_eV). An element's reference is its crystal, relaxed in each functional: hexagonal close-packed Be. A rate is (kT/h) exp(−barrier/kT), with that prefactor assumed, for a guest that is already at the start. It ignores the hop back, and so is no rate of diffusion. Neighbours lie within 0.45 Å of the sum of the two covalent radii. Charges and volumes are Bader's, and are null where the program warned of unstable basins at or beside the guest, and for Be, whose charges proved erratic. Moments are Hirshfeld's, and in a host that is otherwise no magnet a small one on the cell alone may be an artefact. atoms_near lists those within 3.6 Å of the guest, by their x, y and z from it in Å. band is at the one k-point, and gives each image's distance of the guest from its start in Å, and its energy in eV. Of the other bands, an unfinished one was usually stopped as too high, so its top is no saddle, and one to no well ends under 0.05 eV below its top. band's_warnings are the program's own codes. estimated_change_at_a_relaxed_volume_eV comes from the pressures and the bulk modulus, and isn't included in any value.", "lab_check": "This missed its check. It rests on three loose measurements of Cu's activation energy, with a mark of 25% on average. The last probably includes the energy of solution, and our mean top over the element is 58% under it. We found no value that we could use for amorphous Ta–N, Ta–Si–N, Ti–Si–N, W–N or a carbide. In 32 scored cases in metallic glasses the same barrier was on average 53% off, and too low in all. So these single hops' barriers and rates shouldn't be taken for those of long-range diffusion. No solution energy was checked.", "known_errors": "Sites differ, so in nitrides and carbides a case's mean solution energy has a standard error of about 0.24 eV (34% of its typical size), and its mean barrier one of 0.23 eV (18%). In other hosts those are 0.16 eV (26%) and 0.18 eV (16%). A missed path leaves a barrier too high, and a missed site leaves a solution energy too high and usually its barrier too low. A settling of the glass that no run exposed counts as binding, and leaves a solution energy too low. The later rounds of the search lowered the first round's top by over 0.1 eV in 161 of 791 voids. In 5% of hops the motion across the top is chiefly the host's, so the barrier of the guest's own step may differ. In 15 cases, a search twice as hard from another seed moved 90 solution energies by a mean of 0.24 eV (31% of their mean size): 22 down and 14 up by over 0.1 eV, and at worst by 2.0. It moved 88 barriers by a mean of 0.29 eV (22% of their mean size): 22 down and 24 up by over 0.1 eV, and at worst by 2.5. It moved those 15 cases' mean barriers by a mean of 0.16 eV (12% of their mean size). Going from the one k-point to the mesh moved 1309 barriers of voids and vacancies by a mean of 0.05 eV (5% of their mean size), and a 3×3×3 mesh then moved 16 voids' barriers by a mean of 0.02 eV (1% of their mean size). VASP's r²SCAN, on the same structures, differed from 23 barriers by a mean of 0.005 eV (0.5% of their mean size). The test of a top's order left 13 voids' barriers unchanged, 12 of them in metallic glasses. Three more, in trial cells of nitrides, gave no comparison, as the repeat found a lower start. No larger cell was tried.", "the_host": {"cells": "3 periodic cells with no surface, chosen from four or five for a low energy and no strong Bragg peak, though so small a cell can be partly ordered or demixed. Learned potentials quenched them from the melt (NEP89, under 1 GPa, at about 400 K/ps; PET-MAD-S 1.6 at about 200 K/ps), with springs to keep hot anions from pairing. The learned PET-MAD-S 1.6 annealed each briefly and kept whichever of 430 or more local disturbances, swaps of unlike atoms among them, lowered it, and r²SCAN relaxed it to about zero stress. Such a glass can still settle further, and a deposited film can be more porous, less pure or crystalline.", "atoms_in_a_cell": {"Mo": 56, "N": 56}, "in_r²SCAN_without_spin": {"density_g_cm3": 7.95, "one_cell's_rough_bulk_modulus_GPa": 240, "states_at_the_Fermi_level_per_eV_and_atom": 0.39, "mean_Bader_charges_e": {"Mo": 1.4, "N": -1.4}}}, "over_the_voids": {"solution_energy_eV": {"count": 6, "mean": {"r²SCAN": -0.66, "PBEsol": -0.73, "RPBE": -0.45}, "r²SCAN's_range": [-1.2, -0.22], "r²SCAN's_standard_error": 0.16, "methods'_agreement_beyond_0.05_eV": {"on_each_member's_sign": {"agree": 5, "disagree": 1}, "on_each_pair's_order": {"agree": 13, "disagree": 0, "too_close_to_tell": 2}}}, "barrier_eV": {"count": 6, "mean": {"r²SCAN": 0.78, "PBEsol": 0.74, "RPBE": 0.74}, "r²SCAN's_range": [0.23, 1.28], "r²SCAN's_standard_error": 0.16, "methods'_agreement_beyond_0.05_eV": {"on_each_member's_sign": {"agree": 6, "disagree": 0}, "on_each_pair's_order": {"agree": 13, "disagree": 2}}}, "top_over_the_element_eV": {"count": 6, "mean": {"r²SCAN": 0.11, "PBEsol": 0.0, "RPBE": 0.29}, "r²SCAN's_range": [-0.39, 0.45], "r²SCAN's_standard_error": 0.14, "methods'_agreement_beyond_0.05_eV": {"on_each_member's_sign": {"agree": 5, "disagree": 0, "too_close_to_tell": 1}, "on_each_pair's_order": {"agree": 11, "disagree": 2, "too_close_to_tell": 2}}}}, "voids": [{"cell": 1, "solution_energy_eV": {"r²SCAN": -0.89, "PBEsol": -0.99, "RPBE": -0.62}, "barrier_eV": {"r²SCAN": 1.28, "PBEsol": 1.29, "RPBE": 1.17}, "top_over_the_element_eV": {"r²SCAN": 0.4, "PBEsol": 0.3, "RPBE": 0.54}, "end_over_start_eV": {"r²SCAN": 1.19, "PBEsol": 1.17, "RPBE": 1.04}, "log10_of_the_hop's_rate_per_s": {"100 °C": {"r²SCAN": -4.5, "PBEsol": -4.5, "RPBE": -2.9, "spread": 1.6}, "400 °C": {"r²SCAN": 3.5, "PBEsol": 3.5, "RPBE": 4.4, "spread": 0.9}}, "in_r²SCAN": {"start's_distance_from_the_void_Å": 1.4, "at_the_start": {"neighbours": {"Mo": {"count": 3, "shortest_Å": 2.47, "mean_Å": 2.5}, "N": {"count": 3, "shortest_Å": 1.65, "mean_Å": 1.7}}, "charge_e": null, "moment_μB": 0.0, "atoms_near": "N -1.25 -0.32 1.02; N -0.05 -1.21 -1.17; N 1.53 0.34 0.82; N -0.08 2.30 0.04; Mo 1.66 1.62 -0.85; Mo -0.67 -2.33 0.59; Mo 0.21 0.06 2.54; Mo 2.23 -1.52 1.41; Mo -3.13 -0.46 0.17; Mo 1.59 -2.50 -1.15; N -2.74 0.21 -1.64; Mo -2.00 -1.60 -1.96; N -0.98 2.02 2.67; N 1.14 1.78 -2.81; Mo -0.23 3.04 -1.82; N -3.10 1.64 0.70; Mo -2.50 0.67 2.49"}, "host_atoms_displaced_over_1_Å_at_the_start": {}, "rise_in_the_cell's_pressure_on_insertion_GPa": -0.05, "estimated_change_at_a_relaxed_volume_eV": {"solution_energy": 0.0, "barrier": -0.01}, "at_the_top": {"neighbours": {"Mo": {"count": 5, "shortest_Å": 2.21, "mean_Å": 2.53}, "N": {"count": 3, "shortest_Å": 1.54, "mean_Å": 1.68}}, "charge_e": null, "moment_μB": 0.0, "atoms_near": "N -0.28 0.97 -1.16; N 1.39 -1.02 -0.19; N -0.96 0.43 1.41; Mo 0.04 -1.63 1.50; N -1.42 -1.82 0.01; Mo 1.51 0.09 -1.95; Mo -1.85 1.75 -0.04; Mo 1.08 2.39 -0.40; Mo 2.65 0.28 0.81; N 1.49 -0.42 2.46; Mo -2.65 -0.76 1.37; N -3.26 0.15 -0.44; N 2.17 2.17 1.40; Mo -0.08 0.62 3.36; N -0.43 3.35 0.53; Mo -0.32 1.55 -3.04"}, "moving_most_across_the_top": "the guest", "at_the_end": {"neighbours": {"Mo": {"count": 5, "shortest_Å": 2.27, "mean_Å": 2.45}, "N": {"count": 3, "shortest_Å": 1.57, "mean_Å": 1.68}}, "charge_e": null, "moment_μB": 0.0}, "jump_Å": 2.19, "neighbours_left_behind": 3, "other_atoms_that_moved_over_1_Å": [], "band": [[0.0, 0.0], [0.4, 0.1], [0.7, 0.31], [1.1, 0.56], [1.5, 0.95], [1.9, 1.32], [2.2, 1.24]], "other_bands'_tops_eV": ["1.49", "1.49", "1.74 (unfinished)", "1.74 (unfinished)"], "proposed_paths_that_gave_no_band": 1, "moved_with_spin": false, "rise_in_the_cell's_pressure_from_start_to_top_GPa": 0.58}}, {"cell": 1, "solution_energy_eV": {"r²SCAN": -0.92, "PBEsol": -1.02, "RPBE": -0.66}, "barrier_eV": {"r²SCAN": 0.53, "PBEsol": 0.68, "RPBE": 0.5}, "top_over_the_element_eV": {"r²SCAN": -0.39, "PBEsol": -0.34, "RPBE": -0.16}, "end_over_start_eV": {"r²SCAN": 0.01, "PBEsol": 0.17, "RPBE": 0.04}, "log10_of_the_hop's_rate_per_s": {"100 °C": {"r²SCAN": 5.7, "PBEsol": 3.7, "RPBE": 6.1, "spread": 2.4}, "400 °C": {"r²SCAN": 9.2, "PBEsol": 8.0, "RPBE": 9.4, "spread": 1.4}}, "in_r²SCAN": {"start's_distance_from_the_void_Å": 1.8, "at_the_start": {"neighbours": {"Mo": {"count": 5, "shortest_Å": 2.49, "mean_Å": 2.68}, "N": {"count": 3, "shortest_Å": 1.74, "mean_Å": 1.77}}, "charge_e": null, "moment_μB": 0.0, "atoms_near": "N 0.33 -0.31 1.68; N 1.70 -0.24 -0.44; N -1.32 0.98 -0.68; Mo 0.90 -2.03 -1.12; Mo 1.93 0.91 1.39; Mo -0.97 -2.12 1.15; N 0.22 -0.51 -2.55; Mo -2.43 1.19 0.86; N -2.47 -0.68 1.34; Mo -0.71 1.18 -2.61; Mo 2.02 0.41 -2.37; N 2.18 2.42 0.01; N -0.90 -3.08 -0.61; Mo 1.65 -2.15 1.88; N -1.36 1.65 2.68; Mo -0.02 0.47 3.51"}, "host_atoms_displaced_over_1_Å_at_the_start": {}, "rise_in_the_cell's_pressure_on_insertion_GPa": 0.04, "estimated_change_at_a_relaxed_volume_eV": {"solution_energy": 0.0, "barrier": -0.02}, "at_the_top": {"neighbours": {"Mo": {"count": 4, "shortest_Å": 2.33, "mean_Å": 2.62}, "N": {"count": 2, "shortest_Å": 1.54, "mean_Å": 1.55}}, "charge_e": null, "moment_μB": 0.0, "atoms_near": "N 1.30 0.61 0.58; N -1.47 -0.42 -0.27; Mo -0.67 -0.40 -2.20; Mo 1.53 1.64 -1.21; Mo -2.36 -0.27 1.42; N 2.11 -1.86 0.15; N 0.12 2.81 -0.21; Mo 1.95 -0.67 1.94; N 0.38 -2.03 -1.98; Mo 2.16 -1.10 -1.80; N 0.49 -1.96 2.29; Mo 1.22 2.38 1.50; N -1.22 0.17 3.22; N 1.32 1.07 3.10"}, "moving_most_across_the_top": "the guest", "at_the_end": {"neighbours": {"Mo": {"count": 4, "shortest_Å": 2.4, "mean_Å": 2.55}, "N": {"count": 3, "shortest_Å": 1.63, "mean_Å": 1.66}}, "charge_e": null, "moment_μB": 0.0}, "jump_Å": 2.53, "neighbours_left_behind": 5, "other_atoms_that_moved_over_1_Å": ["N 1.3"], "band": [[0.0, 0.0], [0.1, 0.22], [0.1, 0.42], [0.6, 0.22], [1.1, 0.33], [1.6, 0.51], [2.2, 0.24], [2.5, -0.06]], "other_bands'_tops_eV": ["0.51", "1.12", "1.13", "1.29", "1.12 (unfinished)"], "moved_with_spin": false, "rise_in_the_cell's_pressure_from_start_to_top_GPa": 0.93}}, {"cell": 2, "solution_energy_eV": {"r²SCAN": -1.2, "PBEsol": -1.26, "RPBE": -1.05}, "barrier_eV": {"r²SCAN": 1.03, "PBEsol": 0.85, "RPBE": 0.94}, "top_over_the_element_eV": {"r²SCAN": -0.16, "PBEsol": -0.41, "RPBE": -0.11}, "end_over_start_eV": {"r²SCAN": 0.63, "PBEsol": 0.61, "RPBE": 0.51}, "log10_of_the_hop's_rate_per_s": {"100 °C": {"r²SCAN": -1.0, "PBEsol": 1.5, "RPBE": 0.1, "spread": 2.5}, "400 °C": {"r²SCAN": 5.4, "PBEsol": 6.8, "RPBE": 6.1, "spread": 1.4}}, "in_r²SCAN": {"start's_distance_from_the_void_Å": 2.0, "at_the_start": {"neighbours": {"Mo": {"count": 4, "shortest_Å": 2.36, "mean_Å": 2.53}, "N": {"count": 3, "shortest_Å": 1.62, "mean_Å": 1.65}}, "charge_e": null, "moment_μB": 0.0, "cell's_moment_μB": 0.1, "atoms_near": "N 0.82 0.37 -1.35; N 0.36 -1.42 0.76; N -0.44 1.42 0.81; Mo -2.24 0.72 -0.09; Mo 1.99 -1.45 -0.63; Mo 1.00 2.24 -0.82; Mo -1.70 -1.69 1.09; N -1.76 0.61 -2.15; N 2.77 0.11 0.88; Mo 1.76 1.59 1.91; Mo -1.33 0.78 2.64; Mo 1.68 -1.17 2.30; N 0.82 -2.43 -1.86; N 0.65 0.53 3.10; N -3.01 -1.16 -0.31; Mo 0.06 0.86 -3.17"}, "host_atoms_displaced_over_1_Å_at_the_start": {}, "rise_in_the_cell's_pressure_on_insertion_GPa": 0.89, "estimated_change_at_a_relaxed_volume_eV": {"solution_energy": -0.01, "barrier": 0.0}, "at_the_top": {"neighbours": {"Mo": {"count": 3, "shortest_Å": 2.28, "mean_Å": 2.33}, "N": {"count": 2, "shortest_Å": 1.51, "mean_Å": 1.55}}, "charge_e": null, "moment_μB": 0.0, "cell's_moment_μB": 0.4, "atoms_near": "N -0.31 1.33 0.63; N 0.31 -1.56 0.05; Mo -0.38 -1.13 -1.94; Mo 1.63 -0.69 1.50; Mo -0.69 1.83 -1.38; N -0.07 -0.71 2.54; N 2.63 0.17 -0.11; N -2.11 -1.81 -1.09; N -2.55 1.66 -0.40; Mo 2.14 0.33 -2.23; N 1.54 -1.78 -2.13; N -1.42 0.50 -2.79; Mo -2.33 1.59 1.64; Mo 0.23 3.08 1.17; Mo -1.06 -3.17 0.11; Mo 1.85 -2.94 -0.35; N -3.11 -0.26 1.59"}, "moving_most_across_the_top": "the guest", "at_the_end": {"neighbours": {"Mo": {"count": 4, "shortest_Å": 2.23, "mean_Å": 2.35}, "N": {"count": 3, "shortest_Å": 1.59, "mean_Å": 1.68}}, "charge_e": null, "moment_μB": 0.0, "cell's_moment_μB": 0.2}, "jump_Å": 2.77, "neighbours_left_behind": 5, "other_atoms_that_moved_over_1_Å": [], "band": [[0.0, 0.0], [0.6, 0.52], [1.4, 0.48], [1.5, 0.41], [1.7, 0.5], [2.1], [2.6, 0.35], [2.8, 0.62]], "band's_warnings": ["neb_end_point"], "other_bands'_tops_eV": ["0.92", "1.01", "1.05", "1.48 (unfinished)", "1.50 (unfinished)"], "moved_with_spin": false, "rise_in_the_cell's_pressure_from_start_to_top_GPa": 0.09}}, {"cell": 2, "solution_energy_eV": {"r²SCAN": -0.51, "PBEsol": -0.58, "RPBE": -0.45}, "barrier_eV": {"r²SCAN": 0.96, "PBEsol": 0.88, "RPBE": 1.1}, "top_over_the_element_eV": {"r²SCAN": 0.45, "PBEsol": 0.31, "RPBE": 0.65}, "end_over_start_eV": {"r²SCAN": 0.56, "PBEsol": 0.29, "RPBE": 0.85}, "log10_of_the_hop's_rate_per_s": {"100 °C": {"r²SCAN": -0.1, "PBEsol": 1.0, "RPBE": -1.9, "spread": 2.9}, "400 °C": {"r²SCAN": 5.9, "PBEsol": 6.5, "RPBE": 4.9, "spread": 1.6}}, "host_settled_by_eV": {"r²SCAN": 0.15}, "in_r²SCAN": {"start's_distance_from_the_void_Å": 1.5, "at_the_start": {"neighbours": {"Mo": {"count": 6, "shortest_Å": 2.51, "mean_Å": 2.65}, "N": {"count": 3, "shortest_Å": 1.63, "mean_Å": 1.69}}, "charge_e": null, "moment_μB": 0.0, "cell's_moment_μB": 0.0, "atoms_near": "N -0.41 1.51 0.48; N -0.04 -0.25 -1.69; N 1.20 -1.17 0.46; Mo -1.29 -1.83 -1.14; Mo -0.34 -1.71 1.83; Mo 1.88 -0.79 -1.53; Mo -0.33 1.87 -1.87; N 1.63 1.99 -1.03; Mo -0.84 1.05 2.44; Mo 1.47 2.26 1.06; N 1.18 0.67 2.63; Mo 2.75 -0.36 1.55; Mo -2.26 2.26 0.06; N -2.26 1.16 -1.95; N -1.81 -2.58 0.60; Mo -2.74 -0.90 1.51; N 3.55 -0.25 -0.42"}, "host_atoms_displaced_over_1_Å_at_the_start": {}, "rise_in_the_cell's_pressure_on_insertion_GPa": 1.15, "estimated_change_at_a_relaxed_volume_eV": {"solution_energy": -0.01, "barrier": 0.01}, "at_the_top": {"neighbours": {"Mo": {"count": 4, "shortest_Å": 2.36, "mean_Å": 2.48}, "N": {"count": 3, "shortest_Å": 1.64, "mean_Å": 1.69}}, "charge_e": null, "moment_μB": 0.0, "cell's_moment_μB": 0.8}, "moving_most_across_the_top": "Mo, 2.4 Å from the guest", "at_the_end": {"neighbours": {"Mo": {"count": 6, "shortest_Å": 2.36, "mean_Å": 2.6}, "N": {"count": 3, "shortest_Å": 1.68, "mean_Å": 1.72}}, "charge_e": null, "moment_μB": 0.0, "cell's_moment_μB": 0.5}, "jump_Å": 2.24, "neighbours_left_behind": 6, "other_atoms_that_moved_over_1_Å": ["Mo 1.3"], "band": [[0.0, 0.0], [0.1, 0.19], [0.3, 0.51], [0.9, 0.75], [1.0], [1.1, 0.86], [1.2, 0.98], [1.2, 0.98], [1.2, 0.8], [1.6, 1.09], [2.2, 0.58]], "other_bands'_tops_eV": ["1.81", "1.94", "1.71 (unfinished)", "1.80 (unfinished)", "2.07 (unfinished)"], "moved_with_spin": false, "rise_in_the_cell's_pressure_from_start_to_top_GPa": -0.6}}, {"cell": 3, "solution_energy_eV": {"r²SCAN": -0.22, "PBEsol": -0.21, "RPBE": 0.38}, "barrier_eV": {"r²SCAN": 0.61, "PBEsol": 0.64, "RPBE": 0.45}, "top_over_the_element_eV": {"r²SCAN": 0.39, "PBEsol": 0.44, "RPBE": 0.83}, "end_over_start_eV": {"r²SCAN": 0.23, "PBEsol": 0.25, "RPBE": 0.02}, "log10_of_the_hop's_rate_per_s": {"100 °C": {"r²SCAN": 4.6, "PBEsol": 4.2, "RPBE": 6.8, "spread": 2.6}, "400 °C": {"r²SCAN": 8.6, "PBEsol": 8.3, "RPBE": 9.8, "spread": 1.5}}, "host_settled_in_another_run_by_eV": {"r²SCAN": 0.31}, "in_r²SCAN": {"start's_distance_from_the_void_Å": 0.8, "at_the_start": {"neighbours": {"Mo": {"count": 4, "shortest_Å": 2.62, "mean_Å": 2.68}, "N": {"count": 4, "shortest_Å": 1.68, "mean_Å": 1.81}}, "charge_e": null, "moment_μB": 0.0, "atoms_near": "N -0.89 -1.05 -0.96; N -1.14 0.38 1.38; N 0.66 1.26 -1.16; N 1.56 -1.05 0.14; Mo -2.48 -0.74 0.39; N 1.55 1.56 1.45; Mo 2.58 0.64 -0.29; Mo 0.30 -0.12 -2.68; Mo 0.43 -2.69 0.08; N -0.47 -2.37 1.85; Mo -0.27 2.27 2.19; Mo 1.17 2.97 -0.09; Mo -0.63 -0.79 3.20; Mo -2.63 -0.22 -2.17; N 1.10 -2.09 -2.48"}, "host_atoms_displaced_over_1_Å_at_the_start": {"N": 1}, "rise_in_the_cell's_pressure_on_insertion_GPa": -1.35, "estimated_change_at_a_relaxed_volume_eV": {"solution_energy": 0.01, "barrier": 0.0}, "at_the_top": {"neighbours": {"Mo": {"count": 4, "shortest_Å": 2.42, "mean_Å": 2.56}, "N": {"count": 2, "shortest_Å": 1.62, "mean_Å": 1.64}}, "charge_e": null, "moment_μB": 0.0, "atoms_near": "N 1.12 -0.34 -1.12; N -0.99 -1.26 0.44; Mo -1.34 0.06 2.01; Mo -0.14 -1.89 -1.53; N 1.53 -1.14 1.52; N 0.86 2.30 0.11; Mo 1.65 0.96 1.57; N -2.20 1.28 0.48; N -1.54 -0.37 -2.25; Mo 1.92 1.44 -1.65; Mo 2.38 -1.78 -0.29; Mo -0.04 -2.54 1.81; N 3.16 0.37 0.33; Mo -3.08 -0.01 -0.88; Mo -0.96 2.99 0.90; N 0.11 2.11 -2.57; N 0.87 -3.21 -0.09"}, "moving_most_across_the_top": "the guest", "at_the_end": {"neighbours": {"Mo": {"count": 5, "shortest_Å": 2.34, "mean_Å": 2.47}, "N": {"count": 3, "shortest_Å": 1.65, "mean_Å": 1.66}}, "charge_e": null, "moment_μB": 0.0}, "jump_Å": 2.34, "neighbours_left_behind": 6, "other_atoms_that_moved_over_1_Å": [], "band": [[0.0, 0.0], [0.3, 0.28], [1.1, 0.39], [1.1, 0.42], [1.1, 0.47], [1.0, 0.36], [1.6, 0.65], [2.2, 0.28], [2.3, 0.23]], "other_bands'_tops_eV": ["0.65", "0.98", "1.02", "0.87 (unfinished)", "0.91 (unfinished)"], "moved_with_spin": false, "rise_in_the_cell's_pressure_from_start_to_top_GPa": 0.94}}, {"cell": 3, "solution_energy_eV": {"r²SCAN": -0.26, "PBEsol": -0.35, "RPBE": -0.27}, "barrier_eV": {"r²SCAN": 0.23, "PBEsol": 0.07, "RPBE": 0.28}, "top_over_the_element_eV": {"r²SCAN": -0.03, "PBEsol": -0.27, "RPBE": 0.0}, "end_over_start_eV": {"r²SCAN": -0.46, "PBEsol": -0.51, "RPBE": -0.31}, "log10_of_the_hop's_rate_per_s": {"100 °C": {"r²SCAN": 9.7, "PBEsol": 11.9, "RPBE": 9.2, "spread": 2.7}, "400 °C": {"r²SCAN": 11.4, "PBEsol": 12.6, "RPBE": 11.1, "spread": 1.5}}, "in_r²SCAN": {"start's_distance_from_the_void_Å": 0.8, "at_the_start": {"neighbours": {"Mo": {"count": 5, "shortest_Å": 2.37, "mean_Å": 2.65}, "N": {"count": 4, "shortest_Å": 1.71, "mean_Å": 1.75}}, "charge_e": null, "moment_μB": 0.0, "atoms_near": "N -0.98 0.56 1.29; N 0.08 0.29 -1.73; N 0.12 -1.73 0.25; N 1.70 0.28 0.39; Mo 1.51 -1.17 -1.41; Mo 0.64 1.66 1.83; Mo -1.48 -1.48 1.67; Mo 1.76 -1.18 1.71; N -2.47 1.08 -1.07; Mo -1.74 2.30 0.36; N 0.19 2.91 0.20; Mo 0.21 2.32 -1.87; Mo -0.78 -3.04 -1.10; N -1.73 -1.62 -2.33; Mo -3.08 -0.80 -1.05; Mo -1.60 0.46 -2.97; N -3.30 -0.65 0.97; N 0.27 -1.96 2.89; N 1.88 0.36 2.98"}, "host_atoms_displaced_over_1_Å_at_the_start": {}, "rise_in_the_cell's_pressure_on_insertion_GPa": 1.46, "estimated_change_at_a_relaxed_volume_eV": {"solution_energy": -0.05, "barrier": 0.03}, "at_the_top": {"neighbours": {"Mo": {"count": 4, "shortest_Å": 2.35, "mean_Å": 2.53}, "N": {"count": 2, "shortest_Å": 1.57, "mean_Å": 1.58}}, "charge_e": null, "moment_μB": 0.0}, "moving_most_across_the_top": "the guest", "at_the_end": {"neighbours": {"Mo": {"count": 5, "shortest_Å": 2.42, "mean_Å": 2.61}, "N": {"count": 4, "shortest_Å": 1.63, "mean_Å": 1.73}}, "charge_e": null, "moment_μB": 0.0}, "jump_Å": 2.88, "neighbours_left_behind": 6, "other_atoms_that_moved_over_1_Å": ["N 1.0"], "band": [[0.0, 0.0], [0.9, 0.28], [1.2, 0.23], [1.3, 0.41], [1.4, 0.31], [1.7], [2.9, -0.2]], "other_bands'_tops_eV": ["0.78", "0.79", "1.11", "1.04 (unfinished)", "1.21 (unfinished)", "1.22 (unfinished)"], "moved_with_spin": false, "rise_in_the_cell's_pressure_from_start_to_top_GPa": -0.65}}], "run_times": ["a search for paths on the learned potential PET-MAD-S 1.6 (113 atoms): 2,024 s on 16 vCPUs (Intel Xeon).", "r²SCAN relaxations and elastic bands in our DFT code, for a guest in a void, 17 runs (113 atoms): 45 to 159 s each on one H100.", "searches for saddles and their ends with a learned potential, and not DFT, 8 runs (113 atoms): 49 to 181 s each on one shared H100.", "searches for lower electronic states, and single points in r²SCAN, PBEsol and RPBE, in our DFT code, 9 runs (112 to 113 atoms): 40 to 129 s each on one H100.", "a search for paths on the learned potential PET-MAD-S 1.6, 3 runs (113 atoms): 1,746 to 2,620 s each on 4 vCPUs (AMD EPYC).", "r²SCAN relaxation of an element's crystal in our DFT code (2 atoms): 7 s on 8 vCPUs (AMD EPYC).", "PBEsol relaxation of an element's crystal in our DFT code (2 atoms): 6 s on 8 vCPUs (AMD EPYC).", "RPBE relaxation of an element's crystal in our DFT code (2 atoms): 6 s on 8 vCPUs (AMD EPYC).", "searches for lower electronic states, and single points in r²SCAN, PBEsol and RPBE, in our DFT code, 2 runs (112 atoms): 28 to 36 s each on one H200."]}